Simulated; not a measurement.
{"formula": "Zr2TiZn3", "space_group": "P4/mmm", "property": "surface energy and work function", "of": {"face": "(1 0 0)", "termination": "half a plane of Zn, with Zr2Ti at 1.62 Å beneath it as cut"}, "method": {"name": "r²SCAN on a slab", "program": "dft", "known_error": "In our r²SCAN tests, work functions were 0.2 eV too low on average and up to 0.7 (37 faces of 16 crystals), and five elements' mean surface energies within 21% of measurement; compounds' are untested."}, "notes": ["The surface stress is rough: in our test on one face of a metal, it went from 0.8 to 1.9 N/m with the mesh and the thickness.", "The cut leaves half of one plane on each side, and a face that ends in a whole plane can have very different values.", "The slab is bare and stoichiometric. A learned potential (PET-OMat) chose its cut and starting positions, from which r²SCAN relaxed it. A reconstruction may have been missed, and no other thickness was tried."], "structure": {"cell": {"a": 3.244, "c": 9.852}, "sites": [["Zr", "2g", 0, 0, 0.3262], ["Ti", "1a", 0, 0, 0], ["Zn", "1d", 0.5, 0.5, 0.5], ["Zn", "2h", 0.5, 0.5, 0.1467]], "relaxed_in": "r²SCAN", "starting_structure": "a calculated one from the Alexandria database", "slab": {"atoms": 60, "thickness_A": 16.2, "surface_cell": {"a": 3.24, "b": 19.7, "gamma": 90.0}}}, "values": {"surface_energy_J_per_m2": 2.02, "work_function_eV": 4.09, "tensile_surface_stress_averaged_over_directions_N_per_m": 2.4, "outer_atoms_move_out_from_slab_middle_A": {"Zn": {"least": -0.02, "greatest": 0.09}}}, "ground_state": {"method": "r²SCAN", "program": "dft", "energy_above_hull_meV_per_atom": 17, "magnetic_order": "none"}, "notes_on_the_results": {"notes": ["The cut breaks 25.0 Zr–Zn (2.86 to 2.90 Å), 12.5 Ti–Zn (2.71 Å), 9.4 Zn–Zn (3.24 Å), 6.3 Zr–Zr (3.24 Å) and 3.1 Ti–Ti (3.24 Å) bonds per nm², for the two new faces together.", "Another cut of this face gives 2.07 J/m², as the mean of its two sides."]}, "run_times": {"this_property": ["The learned potential PET-OMat, first guess at the structure, which DFT may not use (6 atoms): 8 s on 4 vCPUs (AMD EPYC).", "The learned potential PET-OMat, screening and relaxations of candidate slabs, 3 runs (at most 112 atoms): from 31 s (1 face) to 2.5 min (14 faces) on 16 vCPUs, summing to 3.9 min.", "r²SCAN relaxation in a fixed cell, 5 runs (cell with vacuum): from 14 s (12 atoms, 144 k-points, 4 steps) to 3.0 min (60 atoms, 24 k-points, 7 steps) on 16 vCPUs, summing to 5.7 min.", "r²SCAN single point, 5 runs: from 29 s (6 atoms, 2,023 k-points) to 73 s (6 atoms, 2,244 k-points) on 4 vCPUs, summing to 3.8 min.", "r²SCAN single point, 4 runs: from 17 s (12 atoms, 1,020 k-points) to 2.1 min (60 atoms, 51 k-points, cell with vacuum) on 16 vCPUs (AMD EPYC), summing to 4.1 min.", "Together these used 3.9 vCPU-hours.", "These runs were for 5 cuts of its faces together."]}}